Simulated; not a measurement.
{"formula": "Au2HfIn", "space_group": "P4/mmm", "property": "Mössbauer parameters", "of": {"nucleus": "197Au"}, "method": {"name": "r²SCAN", "program": "dft", "known_error": "Those of linear gold(I) were 11 to 38% too small, and those of square-planar gold(III) up to 1.9 mm/s off, most of all where the measured one is near zero. These runs use the DFT code's usual PAW data, as the ground state did."}, "notes": ["The hyperfine field rests on the calculated magnetic order, leaves out its orbital and dipolar parts, which can be as large, and isn't given as a value. It has hardly been tested at this nucleus, and may be several times off.", "Spin–orbit coupling is left out, which can move the gradients at and beside Au, Hf and In. In our tests it moved some heavy elements' by next to nothing, and Bi's in Bi₂Se₃ by over half.", "The gradients are those of the magnetic state, whose order, uneven filling of the orbitals or slight distortion can give a site a gradient or an asymmetry that the structure's symmetry forbids.", "The line was fitted to shifts from −1.47 to +2.45 mm/s, so one outside that range may be further off.", "The remaining notes are on the crystal's structure and ground state.", "r²SCAN can give a metal moments that are too large, or that the real one lacks, and can choose the wrong order."], "caution": "The crystal's structure or ground state is in some doubt; see the notes after the results.", "values": {"sites": {"Au": {"isomer_shift_mm_per_s": null, "quadrupole_splitting_mm_per_s": -0.25, "Vzz_1e21_V_per_m2": -2.33, "asymmetry": 0, "Vzz_axis": "along c", "contact_hyperfine_field_T": null}}}, "structure": {"cell": {"a": 3.229, "c": 7.52}, "sites": [["Au", "2g", 0, 0, 0.2397], ["Hf", "1c", 0.5, 0.5, 0], ["In", "1d", 0.5, 0.5, 0.5]], "relaxed_in": "r²SCAN", "starting_structure": "a calculated one from the Alexandria database"}, "ground_state": {"method": "r²SCAN", "program": "dft", "energy_above_hull_meV_per_atom": 120, "magnetic_order": "antiferromagnetic", "kind_of_order_is_decided_in_this_method": false}, "notes_on_the_results": {"notes": ["The parameters are for atoms at rest. Velocities are for the γ ray of 77.3 keV. The splitting has the sign of eQVzz, for the ground level's tabulated quadrupole moment Q of +547 mb (Stone, IAEA, INDC(NDS)-0833, 2021).", "At Au the isomer shift comes out as +4.61 mm/s.", "At Au, a coarser mesh of k-points changes the quadrupole splitting by 0.04 mm/s.", "At Au the calculation gives a contact hyperfine field of size 28.4 T.", "By Löwdin's projections in the DFT code, Au's d orbitals hold 9.58 electrons, and dxy + dx²−y² − (dxz + dyz)/2 − dz² is +0.03, with z along the axis of Vzz. These counts move charge from anions to cations, so they compare only between sites with like neighbours, and to about 0.03 electron. A positive imbalance makes Vzz more positive, but uneven p orbitals, which aren't counted, often outweigh it.", "The isomer shift is against a source in Pt, from the density at the nucleus by a straight line that is fitted to the measured shifts of 12 sites. It misses those by nearly a fifth of their range, so the shift isn't given as a value.", "The remaining notes are on the crystal's structure and ground state.", "Another structure of this formula, one from the Materials Project in space group Fm-3m, lies 54 meV per atom below the crystal.", "The magnetic order is undecided, since the lowest states are too close to rank with confidence."]}, "run_times": {"this_property": ["r²SCAN single point with electric field gradients (8 atoms, 2,592 k-points, spin-polarised): 53 s on 16 vCPUs (Intel Xeon).", "r²SCAN single point with electric field gradients on a coarser k-mesh as a check (8 atoms, 1,176 k-points, spin-polarised): 72 s on 4 vCPUs (Intel Xeon).", "r²SCAN single point (8 atoms, 1,350 k-points, spin-polarised): 66 s on 16 vCPUs (Intel Xeon).", "Together these used 37 vCPU-minutes."]}}